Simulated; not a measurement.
{"formula": "HfS2", "space_group": "P-3m1", "property": "point defect", "of": {"defect": "V on Hf's site"}, "method": {"name": "HSE06 supercell at one k-point, with the atoms held where r²SCAN+rVV10 left them after a search in PBEsol, and corrected for its size", "program": "VASP 6.6.1, with our DFT code for the band gap and the permittivities, and pydefect 0.10.1 for the correction", "known_error": "Twelve levels of V to Ni in five semiconductors, none an oxide or halide, lay 0.2 eV too near the valence band on average and up to 0.75."}, "notes": ["Charges from +1 to −3 were calculated, in a supercell of 54 atoms whose images lie 10.9 Å apart. There, at one mean-value k-point, away from Γ, VASP relaxed 25 defect structures with PBEsol, and then, with r²SCAN+rVV10, the best at each charge that the defect held. A relaxation stops, often at its first step in the second functional, once it is predicted to gain under 4 meV more in the first or 8 meV in the second, and that gain is counted. One that runs out of steps may have up to 50 meV left. The size correction (after Kumagai and Oba) uses a static permittivity of 5 to 36 by axis.", "VASP then ran HSE06 on four of the defect's structures and on the perfect cell, with the atoms held. Those are the states that were stable in r²SCAN or might become so, and the hybrid hasn't tested any other charge. The valence-band top is the perfect cell's highest level, moved by r²SCAN's step from its k-point to the true top, and the gap of 1.9 eV is HSE06's by our DFT code. These values leave out spin–orbit coupling, which hardly changes the ground state's gap.", "Where V has a partly filled d or f shell, its levels are less sure, since its structures and spins are r²SCAN's, and a hybrid too can misplace such a shell.", "Only the nearest neighbours are listed, so longer bonds may be left out.", "The remaining notes are on the crystal's structure and ground state.", "A crystal with this formula and space group has been made, but this one began from another, predicted structure, and needn't have the same arrangement of atoms.", "The gap in r²SCAN+rVV10 is typically 20 to 30% too narrow, by our tests."], "caution": "The crystal's structure or ground state is in some doubt; see the notes after the results.", "values": {"host_band_gap_eV": 1.86, "stable_charges": [0, -1], "transition_levels": [{"charges": "0/-1", "above_valence_band_eV": 0.48, "below_conduction_band_eV": 1.38}]}, "structure": {"cell": {"a": 3.63, "c": 5.88}, "sites": [["Hf", "1a", 0, 0, 0], ["S", "2d", "1/3", "2/3", 0.2446]], "relaxed_in": "r²SCAN+rVV10", "starting_structure": "a guess, made by putting other elements into another crystal's structure, and relaxing or resizing it with learned potentials"}, "ground_state": {"method": "r²SCAN+rVV10", "program": "our DFT code", "energy_above_hull_meV_per_atom": 0, "magnetic_order": "none"}, "notes_on_the_results": {"notes": ["As the Fermi level rises through the gap, the defect's charge goes from 0 to −1. (0/−1) lies 0.48 eV above the valence-band top and 1.38 eV below the conduction-band bottom. No positive state was found to be stable in the gap (though the crossing (+1/0) lies only 0.27 eV inside the valence band).", "Counting from the valence-band top, the study from r²SCAN+rVV10's energies, in the same gap, has (+1/0) at 0.24 eV; (0/−1) at 0.74 eV; (−1/−2) at 1.62 eV.", "At a charge of 0, with one unpaired electron and 86% of the atoms' spin on one V, it has 6 S at 2.32 to 2.51 Å, where Hf had 6 S at 2.54 Å. At a charge of −1, with two unpaired electrons and 93% of the atoms' spin on one V, it has 6 S at 2.47 to 2.51 Å, where Hf had 6 S at 2.54 Å.", "The remaining notes are on the crystal's structure and ground state.", "The crystal's relaxation began in space group P-3m1 with 9 atoms in the primitive cell, and ended within 0.03 Å of a smaller cell in that group.", "Only estimates put some other structures of this formula higher, so one may still be lower. They rest on stored DFT results in our DFT code's r²SCAN, shifted by a fit to the scale of our DFT code's r²SCAN+rVV10. Only the shift depends on structures that a learned potential relaxed."]}, "run_times": {"this_property": ["Our DFT code, r²SCAN single point, 2 runs (3 atoms): 4 s (196 k-points) and 5 s (700 k-points) on 4 vCPUs (AMD EPYC).", "Our DFT code, r²SCAN single point with band energies, 3 runs (3 atoms): from 6 s (196 k-points, bands at 119 k-points) to 6 s (320 k-points, bands at 4 k-points) on 4 vCPUs (AMD EPYC), summing to 18 s.", "Our DFT code, HSE06 single point with band energies (3 atoms, 288 k-points, bands at 4 k-points): 49 s on 16 vCPUs (Intel Xeon).", "Our DFT code, r²SCAN DFPT Γ-point phonons, permittivity and Born charges with their ground state (3 atoms, 288 k-points, further k-points of its own for the field's response): 27 s on 4 vCPUs (AMD EPYC).", "pydefect, finite-size charge corrections, 28 runs: 2 to 4 s each on 4 vCPUs, summing to 69 s.", "Its runs, timed or not, include those on the perfect crystal, and the semilocal search for the defect's structures."]}}